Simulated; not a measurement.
{"formula": "SrCuGaF6", "space_group": "C2", "property": "effective masses", "method": {"name": "r²SCAN without spin–orbit coupling or phonons, as the bare bands' conductivity masses, averaged over each edge's carriers at 300 K", "program": "The DFT code and BoltzTraP2 26.3.1"}, "notes": ["A carrier's mass is the harmonic mean over directions.", "The distance to the next band is the least at one k-point, among the states within 0.1 eV of the edge.", "A density-of-states mass gives the effective density of states at 300 K, and can lie under the conductivity mass where a band isn't parabolic.", "Values are capped at 50 mₑ. A heavier mass is only rough, and the interpolation's noise can make it far too light.", "Coordinates of k are in the reciprocal axes of the conventional cell.", "The remaining notes are on the crystal's structure and ground state.", "r²SCAN puts Cu's and Ag's filled d levels too high, so such a compound's gap is typically 1 to 2 eV too narrow, and can close."], "caution": "Some of these results are doubtful; see the notes after them.", "structure": {"cell": {"a": 5.4, "b": 9.529, "c": 5.029, "beta": 92.37}, "sites": [["Sr", "2a", 0, 0, 0], ["Cu", "2b", 0, 0.3343, 0.5], ["Ga", "2b", 0, 0.673, 0.5], ["F", "4c", 0.1687, 0.5364, 0.3066], ["F", "4c", 0.1676, 0.8202, 0.3128], ["F", "4c", 0.24, 0.1802, 0.2406]], "relaxed_in": "r²SCAN", "starting_structure": "a calculated one from the Alexandria database"}, "values": {"electron_mass_mₑ": 0.64, "electron_masses_by_direction_mₑ": {"at 18° from the normal to the bc plane": 0.56, "along b": 0.67, "at 18° from c": 0.72}, "electron_density_of_states_mass_mₑ": 0.64, "effective_density_of_conduction_states_at_300_K_per_cm3": 1.3e+19, "conduction_bottom_at": "Γ", "distance_to_the_next_conduction_band_eV": 3.59, "hole_mass_mₑ": 25, "hole_masses_by_direction_mₑ": {"at 2° from a": 16, "along b": 19, "at 2° from the normal to the ab plane": "over 50"}, "hole_density_of_states_mass_mₑ": 22, "effective_density_of_valence_states_at_300_K_per_cm3": 2.6e+21, "valence_top_at": "zone-boundary point k = (0, 1, 0)", "distance_to_the_next_valence_band_eV": 0.33}, "ground_state": {"method": "r²SCAN", "program": "dft", "energy_above_hull_meV_per_atom": 119, "magnetic_order": "none"}, "notes_on_the_results": {"notes": ["Holes, whose edge lies at the zone-boundary point k = (0, 1, 0): 16.0 mₑ at 2° from a, 18.9 along b and 200 at 2° from the normal to the ab plane, with a harmonic mean of 24.9. Their density-of-states mass, with all bands and valleys, is 21.8 mₑ. At the edge's own wavevector, the next band lies 0.44 eV lower. Among the states within 0.1 eV of the edge, that vertical distance falls to about 0.33 eV.", "The gap of these bands, 1.23 eV, is well under HSE06's with spin–orbit coupling, 2.96, so their edges may be other states than the real ones, or have other shapes."], "on_the_method": {"known_error": "We have no test on bands as narrow as its holes', whose masses depend strongly on the functional, and whose real carriers often hop as small polarons."}}, "run_times": {"this_property": ["r²SCAN single point with band energies, 3 runs (9 atoms, 80 k-points): from 15 s (bands at 149 k-points) to 20 s (bands at 129 k-points) on 4 vCPUs (AMD EPYC), summing to 52 s.", "r²SCAN single point with band energies, 2 runs (9 atoms, 80 k-points, bands at 320 k-points): 13 to 17 s each on 16 vCPUs (AMD EPYC).", "BoltzTraP2, band interpolation and Boltzmann transport (9 atoms, 3 bands, 351 irreducible k-points): 7 s on 4 vCPUs (Intel Xeon).", "Together these used 12 vCPU-minutes."]}}